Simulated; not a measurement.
{"formula": "Cr3Si4", "space_group": "I4/mmm", "property": "surface energy and work function", "of": {"face": "(0 0 1)", "terminations": ["Si, with Cr at 1.22 Å beneath it as cut", "Si, with Cr at 1.15 Å beneath it as cut"]}, "method": {"name": "r²SCAN on a slab", "program": "dft", "known_error": "In our r²SCAN tests, work functions were 0.2 eV too low on average and up to 0.7 (37 faces of 16 crystals), and five elements' mean surface energies within 21% of measurement; compounds' are untested."}, "notes": ["The slab has no spin, so any moment that Cr would take up at the face is left out.", "The surface stress is rough: in our test on one face of a metal, it went from 0.8 to 1.9 N/m with the mesh and the thickness.", "The slab's two sides differ, so its energy and stress are their means, and any pair of numbers is in the order of the terminations.", "The slab is bare and stoichiometric. A learned potential (PET-OMat) chose its cut and starting positions, from which r²SCAN relaxed it, with its middle held. A reconstruction may have been missed, and no other thickness was tried.", "The remaining notes are on the crystal's structure and ground state.", "r²SCAN puts the magnetic metals Cr, Fe and Co too low in energy beside many of their compounds, so one that has been made can seem unstable, most of all where that element is among its competing phases."], "values": {"mean_surface_energy_J_per_m2": 2.52, "work_function_eV": [4.49, 4.13], "mean_tensile_surface_stress_averaged_over_directions_N_per_m": 1.9, "outer_atoms_move_out_from_slab_middle_A": [{"Si": -0.03}, {"Si": -0.06}]}, "structure": {"cell": {"a": 3.023, "c": 17.748}, "sites": [["Cr", "2a", 0, 0, 0], ["Cr", "4e", 0, 0, 0.2906], ["Si", "4e", 0, 0, 0.1448], ["Si", "4e", 0, 0, 0.4312]], "relaxed_in": "r²SCAN", "starting_structure": "a calculated one from the Alexandria database", "slab": {"atoms": 14, "thickness_A": 17.7, "surface_cell": {"a": 3.02, "b": 3.02, "gamma": 90.0}}}, "ground_state": {"method": "r²SCAN", "program": "dft", "energy_above_hull_meV_per_atom": 64, "magnetic_order": "none"}, "notes_on_the_results": {"notes": ["The cut breaks 43.8 Si–Si (2.53 Å) and 21.9 Cr–Si (2.50 to 2.57 Å) bonds per nm², for the two new faces together."]}, "run_times": {"this_property": ["The learned potential PET-OMat, first guess at the structure, which DFT may not use (7 atoms): 14 s on 4 vCPUs (Intel Xeon).", "The learned potential PET-OMat, screening and relaxations of candidate slabs, 3 runs (at most 112 atoms): from 34 s (1 face) to 2.6 min (14 faces) on 16 vCPUs (AMD EPYC), summing to 3.8 min.", "r²SCAN relaxation in a fixed cell, 2 runs (cell with vacuum, 5 steps): 16 s (14 atoms, 144 k-points) and 3.0 min (35 atoms, 36 k-points) on 4 vCPUs (Intel Xeon).", "r²SCAN single point (35 atoms, 78 k-points, cell with vacuum): 40 s on 16 vCPUs (AMD EPYC).", "r²SCAN single point, 3 runs: from 27 s (7 atoms, 2,592 k-points) to 67 s (7 atoms, 2,418 k-points) on 4 vCPUs, summing to 2.1 min.", "r²SCAN relaxation in a fixed cell (28 atoms, 48 k-points, cell with vacuum, 6 steps): 37 s on 16 vCPUs (AMD EPYC).", "r²SCAN single point (28 atoms, 108 k-points, cell with vacuum): 40 s on 16 vCPUs (AMD EPYC).", "r²SCAN single point (7 atoms, 2,376 k-points): 57 s on 4 vCPUs (AMD EPYC).", "Together these used 2.0 vCPU-hours.", "These runs were for 3 cuts of its faces together."]}}